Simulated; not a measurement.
{"formula": "Ag2Ge3Br8", "space_group": "C2/m", "property": "orbital make-up of the electronic states", "method": {"name": "r²SCAN+rVV10, with Löwdin's projections of the states", "program": "our DFT code", "known_error": "In our tests on 61 crystals, our DFT code and VASP agreed within 0.05 eV on a centre and 1 point on a share nine times in ten, but another choice of orbitals often changes a share by 10 to 60% of itself, and typically moves a centre by 0.1 eV, or by 0.3 for an early metal's d and 0.7 for a metal's p."}, "notes": ["Our DFT code projects the states on free atoms' orbitals, made orthogonal by Löwdin's method, and our own script averages over energy, so counts and shares are approximate.", "A shell's centre is the mean energy of the middle 80% of its filled states, over all its element's atoms, and its marks are the means around their 10% and 90% points. Its count includes its share of the bonds, so a formally empty shell has one too.", "Energies are from the valence-band top, and states are counted down to −12 eV, or −17 for Ge 4s, Ge 4p and Br 4p. A shell may have gaps between its marks, so its centre is a mean and needn't be a level. Weight in a distant band can pull a mark far out, and the centre too.", "The shares of the highest filled and the lowest empty state are means over any states that are degenerate with them. Those within 0.3 eV can differ, since a flatter band nearby can outweigh that state.", "The rest of the states lies in shells that aren't named, such as most elements' outer s, or in no orbital, as between the atoms. Most metals' empty p shells aren't projected on, so their neighbours' counts and shares take in part of that weight.", "These states are calculated without spin–orbit coupling, which would split Br 4p.", "The remaining notes are on the crystal's structure and ground state.", "r²SCAN+rVV10 puts Cu's and Ag's filled d levels too high, so such a compound's gap is typically 1 to 2 eV too narrow, and can close."], "caution": "The crystal's structure or ground state is in some doubt; see the notes after the results.", "values": {"filled_shells": {"Ag 4d": {"electrons_per_atom": 9.9, "centre_eV": -2.67, "lower_mark_eV": -3.9, "upper_mark_eV": -1.1}, "Ge 4s": {"electrons_per_atom": 2.0, "centre_eV": -6.61, "lower_mark_eV": -9.2, "upper_mark_eV": -0.7}, "Ge 4p": {"electrons_per_atom": 1.6, "centre_eV": null, "lower_mark_eV": null, "upper_mark_eV": -2.1}, "Br 4p": {"electrons_per_atom": 5.3, "centre_eV": -2.86, "lower_mark_eV": -4.9, "upper_mark_eV": -0.9}}, "shares_within_0.3_eV_of_the_valence_band_top_percent": {"Br 4p": 62, "Ag 4d": 21, "Ge 4s": 15, "Ge 4p": 1, "the rest": 2}, "shares_within_0.3_eV_of_the_conduction_band_bottom_percent": {"Ge 4p": 57, "Br 4p": 12, "the rest": 31}, "shares_of_the_highest_filled_state_percent": {"Br 4p": 64, "Ag 4d": 20, "Ge 4s": 16, "the rest": 1}, "shares_of_the_lowest_empty_state_percent": {"Ge 4p": 53, "Br 4p": 8, "the rest": 38}}, "structure": {"cell": {"a": 13.901, "b": 7.996, "c": 6.914, "beta": 110.13}, "sites": [["Ag", "4i", 0.2448, 0, 0.4925], ["Ge", "2a", 0, 0, 0], ["Ge", "4h", 0, 0.2616, 0.5], ["Br", "4i", 0.1297, 0, 0.7689], ["Br", "4i", 0.3801, 0, 0.2593], ["Br", "8j", 0.1215, 0.2534, 0.2475]], "relaxed_in": "r²SCAN+rVV10", "starting_structure": "a calculated one from the Alexandria database"}, "ground_state": {"method": "r²SCAN+rVV10", "program": "our DFT code", "energy_above_hull_meV_per_atom": 20, "magnetic_order": "none"}, "notes_on_the_results": {"notes": ["Part of Ge 4p lies far down, among the s bands, which pull its lower mark down to −14.3 eV, and can pull its centre too, which comes out at −4.81 eV, so neither is given as a value.", "The remaining notes are on the crystal's structure and ground state.", "The crystal's relaxation moved far from the starting structure."]}, "run_times": {"this_property": ["Our DFT code, r²SCAN+rVV10 single point with density of states (13 atoms, 4×4×4 k-mesh, 9×9×9 k-mesh for the density of states): 55 s on 16 vCPUs (Intel Xeon)."]}}